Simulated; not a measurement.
{"formula": "Ba3In8Ge3", "space_group": "Immm", "property": "optical response and colour of a metal", "method": {"name": "r²SCAN", "program": "dft", "known_error": "In our tests on 21 metals, its reflectance near 633 nm missed the measured one by 4 percentage points in the median, but by 19 to 28 in copper, TiN and AuAl₂, and in an earlier test by 38 in VN."}, "notes": ["The spectrum is that of independent particles, without local fields or spin–orbit coupling. The free electrons' damping isn't calculated, but taken as 0.1 eV. The transitions between bands are smeared by 0.1 eV, and their lifetimes, which would smooth peaks and dips, are left out.", "A reflectance is a flat surface's at normal incidence, and the colour is that of its mirror reflection in daylight. They and ε are means over polarisations. The film is free-standing and has that mean ε, and the sunlight is AM1.5G. The sphere is far smaller than the wavelength, and a value for a range is a mean over photon energy.", "The lowest plasmon is taken as the first energy at which ε₁ rises through zero with an ε₂ under 2, or under 5 if that zero is sharp. The strongest peak of energy loss can lie far higher. Over 8 eV ε₁ often grazes zero, so the plasmon can be many eV wide, and another zero could have counted. Its energy hasn't been tested against measurement."], "structure": {"cell": {"a": 5.074, "b": 11.286, "c": 13.924}, "sites": [["Ba", "2a", 0, 0, 0], ["Ba", "4i", 0, 0, 0.3274], ["In", "8l", 0, 0.2753, 0.1364], ["In", "8l", 0, 0.3694, 0.3387], ["Ge", "2d", 0.5, 0, 0.5], ["Ge", "4h", 0, 0.2166, 0.5]], "relaxed_in": "r²SCAN", "starting_structure": "a calculated one from the Alexandria database"}, "values": {"unscreened_plasma_energy_of_free_electrons_eV": 3.34, "least_unscreened_plasma_energy_over_polarisations_eV": 2.97, "polarisation_of_plasmon_and_onset": "along a", "lowest_plasmon_eV": 10.92, "interband_onset_eV": null, "reflectance_percent": {"450 nm": 64, "550 nm": 64, "633 nm": 64, "650 nm": 64}, "permittivity_at_633_nm": {"ε1": -8.1, "ε2": 25}, "interband_ε2": {"0.5 eV": 98, "0.75 eV": 65, "1 eV": 47, "1.25 eV": 36, "1.5 eV": 31, "2 eV": 24, "3 eV": 12, "5 eV": 4.3}, "plasmonic_quality_−ε1/ε2_at_633_nm": 0.33, "colour_CIELAB": {"L*": 84, "a*": 0, "b*": 0, "C*": 0}, "sunlight_absorbed_by_an_opaque_piece_percent": 33, "daylight_through_a_10_nm_film_percent": 19, "width_of_hyperbolic_range_eV": 0.0, "absorption_of_a_small_sphere_in_water_um2_per_um3": {"400 to 700 nm": 14, "700 to 1350 nm": 4.1}, "mean_interband_ε2_from_800_to_2500_nm": 52}, "ground_state": {"method": "r²SCAN", "program": "dft", "energy_above_hull_meV_per_atom": 128, "magnetic_order": "none"}, "notes_on_the_results": {"notes": ["The free electrons' plasma energy is 3.34 eV (3.8 along a, 3.0 along b and 3.2 along c). The plasmon is given for light polarised along a, where the crystal conducts best. With the transitions between bands, the lowest plasmon lies at 10.92 eV, where that polarisation's ε₁ rises through zero and ε₂, with the free electrons' part, is 0.35.", "For light polarised along a, the ε₂ of the transitions between bands is already over 1 at 0.3 eV, the lowest energy that is looked at, so no onset is given. A clear window, in which it stays under 1 just above the plasmon, is looked for only where the plasmon lies under 5 eV.", "At 633 nm, depending on the polarisation, it reflects 65% along a, 63% along b and 62% along c, a contrast of 3 points.", "The absorption of a small sphere of it in water has no strong, clear peak between 0.5 and 5 eV, but rises to 114 μm² per μm³ by 5 eV. The sphere's plasmon needs ε₁ near −3.5 and a small ε₂."]}, "run_times": {"this_property": ["r²SCAN single point with independent-particle optics (14 atoms, 160 k-points, 80-point k-mesh for the optics, 212 bands, k·p interpolation between the k-points): 2.5 min on 4 vCPUs (Intel Xeon)."]}}